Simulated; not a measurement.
{"formula": "BaRhNbO6", "space_group": "C2", "property": "band gap and magnetic moments under pressure", "method": {"name": "r²SCAN, from cells of slightly less and more volume with the shape and atoms relaxed, at 0 K", "program": "dft", "known_error": "In our tests of r²SCAN on nine mostly stiff crystals without moments, the gap's dE/d ln V was on average 1.0 eV from the measured one and its dE/dP 7 meV per GPa, though a soft crystal's error per GPa can be many times that, and those tests say nothing of a magnet's slopes."}, "notes": ["The remaining notes are on the crystal's structure and ground state.", "r²SCAN can choose the wrong magnetic order, or give one to a crystal that really has none."], "caution": "Some of these results are doubtful; see the notes after them.", "structure": {"cell": {"a": 12.403, "b": 9.027, "c": 5.328, "beta": 113.88}, "sites": [["Ba", "2a", 0, 0, 0], ["Ba", "2b", 0, 0.4251, 0.5], ["Rh", "4c", 0.2489, 0.2939, 0.2692], ["Nb", "4c", 0.2287, 0.6355, 0.2048], ["O", "4c", 0.1481, 0.4686, 0.2671], ["O", "4c", 0.1487, 0.2479, 0.8899], ["O", "4c", 0.1521, 0.6436, 0.8061], ["O", "4c", 0.1534, 0.7896, 0.3122], ["O", "4c", 0.154, 0.1698, 0.3922], ["O", "4c", 0.1611, 0.9494, 0.778]], "relaxed_in": "r²SCAN", "starting_structure": "a calculated one from the Alexandria database"}, "values": {"gap_slope_with_pressure_meV_per_GPa": -5.9, "gap_slope_with_log_volume_eV": 0.42, "least_direct_gap_slope_with_log_volume_eV": 0.17, "log_moment_slope_with_log_volume": 0.1, "hydrostatic_bulk_modulus_GPa": 71.5}, "ground_state": {"method": "r²SCAN", "program": "dft", "energy_above_hull_meV_per_atom": 109, "band_gap_eV": 0.57, "magnetic_order": "antiferromagnetic", "kind_of_order_is_decided_in_this_method": false}, "notes_on_the_results": {"notes": ["With 2% less and more volume (steps of 0.02 in ln V), and the shape and atoms relaxed, in the same magnetic order, the pressure changes by +1.49 and −1.37 GPa, which is a bulk modulus of 71.5 GPa. Each 1% of volume changes a by 0.59%, b by 0.23% and c by 0.13%, and the angles too.", "The r²SCAN gap changes by −8 meV when squeezed and by +9 meV when stretched, so dE/d ln V is 0.42 eV and dE/dP is −5.9 meV per GPa.", "The least direct gap changes by −4 meV when squeezed and by +3 meV when stretched, so its dE/d ln V is 0.17 eV and its dE/dP is −2.3 meV per GPa.", "The integral of the spin density's size, which is 0.23 μB per atom, changes by −0.22% when squeezed and by +0.20% when stretched, so d ln m/d ln V is 0.10.", "A slope of under 1 eV in the volume is within the method's error, so even its sign is unsure.", "The remaining notes are on the crystal's structure and ground state.", "The crystal's relaxation began in space group P312 with 9 atoms in the primitive cell, and didn't keep that symmetry.", "The pattern of the opposed spins is in doubt, since the order that was lowest in rougher runs seems to lack a change of structure by which the ground state gained.", "Against the structure on which the magnetic orders were first compared, the lowest one's relaxation strains the crystal by up to 1.6% and shifts atoms by up to 0.34 Å.", "Without a U, the gap in r²SCAN of a compound with moments on an open d shell can be several times too narrow.", "The ground state leaves out spin–orbit coupling, which is strong on Rh, and can change or remove the moments, and with them the order and any gap."]}, "run_times": {"this_property": ["r²SCAN relaxation in a fixed cell, 9 runs (36 atoms, 84 k-points, spin-polarised): from 3.4 min (4 steps) to 8.1 min (9 steps) on 16 vCPUs (Intel Xeon), summing to 53 min.", "r²SCAN single point with band energies, 3 runs (36 atoms, 84 k-points, bands at 58 k-points, spin-polarised): 97 s to 2.9 min each on 16 vCPUs (Intel Xeon), summing to 6.5 min.", "Together these used 16 vCPU-hours."]}}